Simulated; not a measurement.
{"fragment": "Hf(NH2)Cl", "formula": "HfH2NCl", "face": "HfN(100)", "about": "Part of a network of reactions for the thermal atomic layer deposition of HfN on itself. The slab was cut from the crystal at rev-vdW-DF2's lattice (a = 4.529 Å), and is 6.9 Å thick, with its lowest 50% of atoms held and Hf and N outermost. In rev-vdW-DF2 it had the lowest surface energy of 6 endings with the film's own formula, of 6 low-index faces that aren't polar, each in its smallest cell. In rev-vdW-DF2's tests of this slab with Cl, CO and an adatom, a finer k-mesh than the energies' moved an energy of adsorption by up to 0.02 eV (1.1%), a wider cell (where the site was the same) by 0.01 eV (0.6%), and more held layers by 0.07 eV (3.0%), where the percentages are of those energies' mean size. Its low work function can bring the program's warning of density in the vacuum, but 7.5 Å more vacuum moved the energies of NH₃, NH₂ and Br by at most 0.001 eV (0.1% of their binding). Vibrations are taken on a rigid slab, so by the reduced mass the stretch of a bond to one of its N, other than H's, can be a quarter or more too low.", "method": "Plane-wave PAW DFT. rev-vdW-DF2 made the structures and vibrations, from starts that learned potentials proposed, and r²SCAN+rVV10, optB88-vdW and RPBE are single points on those structures. optB88-vdW is close kin to rev-vdW-DF2, so their agreement shows little, and RPBE has no dispersion, so it binds large fragments too weakly. A star marks what is adsorbed. Each fragment is alone in its cell on a clean face, where a film that grows is crowded and rough. Energies are electronic, with no zero-point energy unless they say so. The slab is Hf40N40, with its lowest 40 atoms held, in a cell of 1.03 nm² by 22.5 Å, with a dipole correction. Its k-mesh is 2×2 shifted for structures and 3×3 for energies, which are extrapolated from a Gaussian smearing of 0.2 eV. Each energy had a search for lower electronic states. rev-vdW-DF2's also tested for a magnet, and the other methods have spin only where it found one. Free molecules and solids were relaxed in rev-vdW-DF2 too, in cells and meshes of their own, and each method has one cutoff for them and the slab. Atoms count as bonded within 1.22 times the sum of their covalent radii plus 0.1 Å, and hollows of different stacking aren't told apart. Wavenumbers are with the slab held still, so by the reduced mass the stretch of a bond to one of its atoms is too low, by up to about half where that atom is much the lighter.", "search": "The learned potential PET-MAD relaxed 112 starts, which were made by docking it at random sites. It then tried 64 changes to the lowest. Another learned potential relaxed 144 more starts. DFT relaxed 1 of the proposed structures.", "known_errors": ["Against 9 binding energies of H, O and small molecules on Ru, Rh and Ir, derived from measurements, the mean absolute error was 0.33 eV (29% of the mean size) in rev-vdW-DF2, 0.49 (43%) in r²SCAN+rVV10, 0.33 (29%) in optB88-vdW and 0.29 (25%) in RPBE. In rev-vdW-DF2, all of them were too strong. RPBE's error is mostly that of NH₃ and two alkanes, which it binds too weakly or not at all. In rev-vdW-DF2, 7 differences between them of over 0.2 eV (0.61 on average) were 25% off, and 100% had the right sign. So rev-vdW-DF2 missed our pass mark (0.2 eV and 25%, with differences under 50% off and 85% right in sign). Trends between faces are barely tested. No measured case had a halogen, a precursor or a large ligand, or was on Mo or a compound.", "In all 26 whole reactions that were checked against tabulated enthalpies (of metal halides, carbonyls and RuO₄), all four methods put the way from the gaseous precursor to the film too far uphill, by a mean 1.6 to 1.9 eV a molecule (47% to 57% of the mean size). Their spread doesn't show this error, and how it's shared among the steps is unknown.", "A random 75 early fragments were searched again, about three times as hard and from another seed. In rev-vdW-DF2 that found a state over 0.1 eV lower (3% of a mean formation energy) in 6 of them, by at most 0.8 eV. The larger ones among them had had about 50 to 65 starts on PET-MAD, where later ones have 112."], "formation_energy_eV": {"reaction": "Hf(solid) + HCl(g) + NH3(g) → Hf(NH2)Cl* + H2(g)", "rev-vdW-DF2": -3.39, "r²SCAN+rVV10": -3.76, "optB88-vdW": -3.65, "RPBE": -2.41, "range": "1.35 eV, 41% of their mean size (0.37 eV without RPBE)", "signs": "agree"}, "in_rev-vdW-DF2": {"bonded": "Hf to 4 Hf and 1 N; Cl to 1 Hf; N to 1 Hf", "bonds_to_the_slab_Å": {"Hf1–N(s)": [2.07], "Hf1–Hf(s)": [3.1, 3.11, 3.12, 3.13], "Cl2–Hf(s)": [2.7], "N3–Hf(s)": [2.33]}, "own_bonds_Å": {"Hf1–Cl2": 2.48, "Hf1–N3": 2.15, "N3–H4": 1.03, "N3–H5": 1.03}, "bader_charge_e": -0.3, "bader_charges_e": {"Hf1": 1.12, "Cl2": -0.75, "N3": -1.35, "H4": 0.34, "H5": 0.34}, "work_function_eV": {"clean": 2.87, "with_it": 2.98}, "d_band_centre_of_the_bonded_atoms_when_clean_eV": 1.44, "largest_move_of_a_slab_atom_Å": 0.13, "wavenumbers_cm-1": "66 83 86 131 148 161 278 311 438 484 592 619 1455 3315 3396", "structure_Å": "Hf1 0.00 0.00 2.04; Cl2 -2.15 1.07 2.64; N3 1.92 -0.94 2.30; H4 2.67 -0.38 2.71; H5 1.94 -1.87 2.73; Hf(s) -2.08 1.04 -0.06; Hf(s) -1.04 -2.07 -0.04; Hf(s) 2.08 -1.04 -0.02; Hf(s) 1.04 2.08 -0.04; N(s) 0.00 0.00 -0.03"}, "run_times": ["a search for a fragment's poses with the learned potential PET-MAD (85 atoms): 245 s on 16 vCPUs (Intel Xeon).", "relaxations with a learned potential, and not DFT (85 atoms): 25 s on one shared H100.", "rev-vdW-DF2 relaxation of a slab, 2 runs (80 to 85 atoms): 41 to 223 s each on 16 vCPUs (AMD EPYC).", "rev-vdW-DF2 single point on a slab, with a search for lower electronic states, 3 runs (80 to 85 atoms): 29 to 457 s each on 16 vCPUs (AMD EPYC).", "r²SCAN+rVV10 single point on a slab, with a search for lower electronic states, 2 runs (80 to 85 atoms): 399 to 495 s each on 16 vCPUs (Intel Xeon).", "optB88-vdW single point on a slab, with a search for lower electronic states, 2 runs (80 to 85 atoms): 164 to 228 s each on 16 vCPUs (Intel Xeon).", "RPBE single point on a slab, with a search for lower electronic states, 2 runs (80 to 85 atoms): 51 to 67 s each on 16 vCPUs (AMD EPYC).", "rev-vdW-DF2 force constants of an adsorbate by finite differences in the DFT code (85 atoms): 592 s on 16 vCPUs (AMD EPYC)."]}